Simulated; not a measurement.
{"formula": "SrCaTeSe", "space_group": "R3m", "property": "Seebeck coefficient against doping and temperature", "of": {"carriers": "electrons"}, "method": {"name": "Boltzmann equation at a constant relaxation time, on HSE06's bands with spin–orbit coupling, as our own script fitted them to its levels and r²SCAN's", "program": "The DFT code and BoltzTraP2 26.3.1", "known_error": "In our only tests with gaps over 1 eV in r²SCAN, on three oxides and TiCoSb, whose gaps reach 2.2 eV, it fell short of all 14 measured coefficients, typically by a third."}, "notes": ["BoltzTraP2 interpolated the bands from 230 k-points that symmetry leaves distinct, and misses further points near the edges by about 1 meV.", "Each mass is that of one parabolic band with as many electrons and the same conductivity or Seebeck coefficient.", "The values without an axis are for grains of all orientations side by side.", "While one sign of carrier conducts, the coefficient depends on how the relaxation time changes with energy, and not on its length. The second set of values has scattering in proportion to the density of states, which in doped crystals missed measurements by more, nearly always falling short, and sometimes had the wrong sign.", "The highest power factor is sought among the dopings of 10¹⁷ to 10²¹ per cm³ that give the coefficient the carriers' own sign, and leave the Fermi level within 0.5 eV of the gap.", "Doping only moves the Fermi level in the static crystal's bands, which is crude at 10²¹ per cm³. Phonon drag and polarons are left out, and whether the crystal can be so doped or so heated isn't calculated.", "The remaining notes are on the crystal's structure and ground state.", "The gap in r²SCAN+rVV10 is typically 20 to 30% too narrow, by our tests.", "With spin–orbit coupling a gap in r²SCAN+rVV10 is usually too narrow, so it needn't be nearer the real one than the gap without."], "structure": {"cell": {"a": 4.442, "c": 21.86}, "sites": [["Sr", "3a", 0, 0, 0], ["Ca", "3a", 0, 0, 0.4895], ["Te", "3a", 0, 0, 0.2401], ["Se", "3a", 0, 0, 0.7486]], "relaxed_in": "r²SCAN+rVV10", "starting_structure": "a calculated one from the Alexandria database"}, "values": {"net_doping_per_cm3": [1e+18, 1e+19, 1e+20, 1e+21], "seebeck_coefficient_microvolt_per_K": {"300 K": [-482, -287, -116, -28], "600 K": [-573, -376, -188, -57], "900 K": [-626, -428, -236, -83]}, "seebeck_coefficient_with_scattering_by_density_of_states_microvolt_per_K": {"300 K": [-433, -240, -83, -15], "600 K": [-524, -328, -146, -32], "900 K": [-577, -379, -190, -51]}, "seebeck_coefficient_by_axis_microvolt_per_K": {"a": {"300 K": [-482, -287, -116, -28], "600 K": [-573, -376, -188, -57], "900 K": [-626, -428, -236, -84]}, "c": {"300 K": [-482, -287, -116, -28], "600 K": [-573, -376, -188, -57], "900 K": [-626, -428, -236, -83]}}, "conductivity_over_relaxation_time_1e18_per_ohm_m_s": {"300 K": [0.077, 0.77, 7.5, 66], "600 K": [0.075, 0.75, 7.4, 66], "900 K": [0.073, 0.72, 7.2, 65]}, "conductivity_over_relaxation_time_by_axis_1e18_per_ohm_m_s": {"a": {"300 K": [0.077, 0.77, 7.5, 67], "600 K": [0.075, 0.75, 7.4, 66], "900 K": [0.073, 0.73, 7.2, 66]}, "c": {"300 K": [0.077, 0.76, 7.5, 66], "600 K": [0.074, 0.74, 7.3, 66], "900 K": [0.072, 0.72, 7.1, 65]}}, "fermi_level_above_the_conduction_band_bottom_eV": {"300 K": [-0.08, -0.02, 0.08, 0.37], "600 K": [-0.22, -0.09, 0.05, 0.36], "900 K": [-0.37, -0.19, 0.01, 0.35]}, "conductivity_mass_in_electron_masses": {"300 K": [0.37, 0.37, 0.37, 0.42], "600 K": [0.38, 0.38, 0.38, 0.43], "900 K": [0.39, 0.39, 0.39, 0.43]}, "seebeck_mass_in_electron_masses": {"300 K": [0.92, 0.92, 0.93, 0.95], "600 K": [0.93, 0.93, 0.93, 0.96], "900 K": [0.93, 0.93, 0.94, 0.97]}, "highest_power_factor_over_relaxation_time_1e10_W_per_m_K2_s": {"300 K": 10, "600 K": 28, "900 K": 50}, "doping_at_that_power_factor_per_cm3": {"300 K": 8e+19, "600 K": 2e+20, "900 K": 4e+20}, "seebeck_coefficient_at_that_power_factor_microvolt_per_K": {"300 K": -130, "600 K": -136, "900 K": -135}, "gap_of_these_bands_eV": 2.14}, "ground_state": {"method": "r²SCAN+rVV10", "program": "dft", "energy_above_hull_meV_per_atom": 42, "magnetic_order": "none"}, "notes_on_the_results": {"notes": ["The bands are r²SCAN's, corrected by a fit to HSE06's own levels at 56 k-points. Near the edges the fit misses a point that is left out of it by about 1 meV, on average.", "The bands have a gap of 2.14 eV, against a gap of 1.80 eV in r²SCAN with spin–orbit coupling.", "Within 0.3 eV of their bottom, the conduction bands have minima at the zone-boundary point k = (0, 0.5, 1) (3 valleys). Here k is in the reciprocal axes of the conventional cell. Valleys with a barrier of under 15 meV between them count as one."]}, "run_times": {"this_property": ["r²SCAN single point, 2 runs (4 atoms): 6 s (108 k-points) and 10 s (338 k-points) on 4 vCPUs (AMD EPYC).", "r²SCAN single point with band energies, 2 runs (4 atoms, 108 k-points): 8 s (bands at 8 k-points) and 13 s (bands at 69 k-points) on 4 vCPUs (AMD EPYC).", "r²SCAN+SOC single point with band energies, 3 runs (4 atoms, 108 k-points): from 16 s (bands at 14 k-points) to 30 s (bands at 42 k-points) on 4 vCPUs (Intel Xeon), summing to 65 s.", "r²SCAN+SOC single point with band energies, 2 runs (4 atoms, 108 k-points): 12 s (bands at 99 k-points) and 16 s (bands at 119 k-points) on 16 vCPUs (AMD EPYC).", "Gaussian-process model of a hybrid's correction to the bands, 3 runs: 1 s each on 4 vCPUs (AMD EPYC), summing to 3 s.", "HSE06+SOC single point with band energies, 2 runs (4 atoms, 49 k-points, light settings): 44 s (bands at 28 k-points) and 57 s (bands at 20 k-points) on 16 vCPUs (AMD EPYC).", "BoltzTraP2, band interpolation and Boltzmann transport (4 atoms, 8 bands, 230 irreducible k-points): 5 s on 4 vCPUs (AMD EPYC).", "BoltzTraP2, band interpolation and search for valleys (4 atoms, 8 bands, 230 irreducible k-points): 3 s on 4 vCPUs (AMD EPYC).", "Together these used 42 vCPU-minutes."]}}